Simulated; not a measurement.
{"formula": "Na4SnO4", "space_group": "Cmcm", "property": "relaxed structure and formation energy", "method": {"name": "r²SCAN", "program": "dft", "known_error": "On oxides and halides in our tests, it missed measured formation enthalpies by 0.07 eV per atom and volumes by 1% on average. Its competing phases and elements may have used any of our builds. Put on one zero, their energies agreed within 0.13 meV per atom in nine of ten, but about one magnetic run in fifty ended in another state."}, "notes": ["A learned potential took the relaxation's first steps, and DFT finished it. No distortion of lower symmetry was looked for, except any that an order of spins or orbitals brings, so the crystal may be unstable against one.", "The values with spin–orbit coupling rest on a further run, with no atom moved. All the others leave it out.", "The hull is built from a list of measured and predicted phases of these elements, in the same method. Most of those were relaxed by a learned potential and then loosely by DFT, which in a few left the potential's cell as it was.", "A label such as Na1 counts that element's sites, in the structure's order.", "The formation energy is relative to bcc Na, grey Sn and O₂ molecules.", "The gap in r²SCAN is typically 20 to 30% too narrow, by our tests."], "values": {"formation_energy_eV_per_atom": -1.686, "energy_above_hull_meV_per_atom": 50, "cohesive_energy_eV_per_atom": 3.79, "band_gap_eV": 2.66, "gap_is_direct": true, "least_direct_gap_eV": 2.66, "density_g_per_cm3": 3.41, "volume_Å3_per_atom": 14.86, "magnetic_order": "none", "formation_energy_with_spin_orbit_eV_per_atom": -1.684, "band_gap_with_spin_orbit_eV": 2.66, "least_direct_gap_with_spin_orbit_eV": 2.66, "dimensions_of_bonding": 3, "is_polar": false, "nearest_neighbours_Å": {"Sn–O": 1.96, "Na–O": 2.24}, "neighbours": {"Na1": "4 O (2 at 2.24 and 2 at 2.29 Å) [NaO₄ tetrahedron, angles 101 to 121°]", "Na2": "4 O (1 at 2.34, 2 at 2.36 and 1 at 2.47 Å) [NaO₄, with angles of 97, 100, 111 and 136°]", "Sn": "4 O (2 at 1.96 and 2 at 1.98 Å) [SnO₄ tetrahedron, angles 106 to 120°]", "O1": "1 Sn at 1.98 Å and 4 Na (2 at 2.29 and 2 at 2.36 Å)", "O2": "1 Sn at 1.96 Å and 4 Na (2 at 2.24, 1 at 2.34 and 1 at 2.47 Å)"}, "shortest_distances_of_other_pairs_Å": {"Na–Na": 2.73, "Na–Sn": 3.31}, "lowest_mixture_of_other_formulas": [{"formula": "Na2SnO3", "space_group": "C2/m", "share_of_atoms": 0.667, "formation_energy_eV_per_atom": -1.925, "structure_is_from": "the Materials Project"}, {"formula": "Na2O", "space_group": "Fm-3m", "share_of_atoms": 0.333, "formation_energy_eV_per_atom": -1.356, "structure_is_from": "the Materials Project"}], "energy_above_that_mixture_meV_per_atom": 50}, "measured": ["Measured on Na4SnO4 (P-1): volume 15.05 Å³/atom (293 K, diffraction)."], "structure": {"cell": {"a": 9.041, "b": 8.612, "c": 6.87}, "sites": [["Na", "8e", 0.1608, 0, 0], ["Na", "8g", 0.1511, 0.2825, 0.25], ["Sn", "4c", 0, 0.6643, 0.25], ["O", "8f", 0, 0.2057, 0.5124], ["O", "8g", 0.1883, 0.5511, 0.25]], "relaxed_in": "r²SCAN", "before_relaxation": {"source": "a calculated one from the Alexandria database", "space_group": "Cmcm", "cell": {"a": 9.191, "b": 8.746, "c": 6.961}, "sites": [["Na", "8e", 0.1611, 0, 0], ["Na", "8g", 0.1503, 0.2836, 0.25], ["Sn", "4c", 0, 0.6665, 0.25], ["O", "8f", 0, 0.2049, 0.512], ["O", "8g", 0.1878, 0.5524, 0.25]]}}, "notes_on_the_results": {"notes": ["Through its 4 O, each Na shares edges with 3 Na, and corners with 6 Na (Na–O–Na 84 to 152°) and 4 Sn. Through its 4 O, Sn shares corners with 16 Na.", "Another structure of this formula, a measured one (COD 4030179) in space group P-1, lies 24 meV per atom below the crystal. That structure has a formation energy of −1.710 eV per atom and 14.8 Å³ per atom, and is listed with 18 atoms in its primitive cell. On its own mesh of k-points, that structure's gap is 2.8 eV in r²SCAN.", "No moments survive from a start with parallel spins.", "The band gap is direct, at Γ."]}, "run_times": {"relaxation_and_ground_state": ["The learned potential PET-MAD, first guess at the structure, which DFT may not use (18 atoms): 17 s on 4 vCPUs (AMD EPYC).", "r²SCAN single point, 3 runs (18 atoms): from 11 s (32 k-points) to 30 s (36 k-points, spin-polarised) on 4 vCPUs (Intel Xeon), summing to 65 s.", "r²SCAN relaxation (18 atoms, 36 k-points, 5 steps): 25 s on 4 vCPUs (Intel Xeon).", "r²SCAN single point with band energies (18 atoms, 32 k-points, bands at 57 k-points): 7 s on 16 vCPUs (Intel Xeon).", "r²SCAN single point with band energies (18 atoms, 32 k-points, bands at 4 k-points): 11 s on 4 vCPUs (Intel Xeon).", "r²SCAN+SOC single point with band energies (18 atoms, 32 k-points, bands at 10 k-points): 8 s on 16 vCPUs (AMD EPYC).", "Together these used 12 vCPU-minutes."]}}